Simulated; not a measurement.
{"molecule": "MoOBr3", "what": "The cross section and rate for the ionisation of tribromooxomolybdenum by electrons, with its polarisability, in the gas", "formula": "Br3MoO", "about": "Each species is calculated as one molecule in vacuum, in its lowest form found. Molecules are chosen to fill series, and some have never been made.", "series": ["The ions of MOBr3, in the gas", "The ions of Mo(O)X3, in the gas", "The ions of MoOBrₙ, in the gas"], "method": {"structure": "The lowest form found of the neutral, a doublet, from starts that the learned potential OrbMol-v2 proposed. It was relaxed in ωB97X-D3(BJ), in PySCF.", "cross_section": "The binary-encounter-Bethe (BEB) model of Kim and Rudd (Phys. Rev. A 50, 3954), a formula with no fitted constant, on the binding and kinetic energies of Hartree–Fock orbitals from PySCF 2.15.1. Those are in def2-TZVP. The level with the largest share (80%) of the orbital that ωB97X-D3(BJ)'s ion lacks is moved to ωB97M-V's vertical ionisation energy, as is any that lies above that, and the others keep Hartree–Fock's energies, which are often too deep. The rates depend strongly on those levels, so they're rougher than the peak. It's the total over all the ions that a collision gives, but leaves out excitation followed by autoionisation. Orbitals of like energies are listed together. Atoms beyond Ne have that basis uncontracted, and SBKJC core potentials, after Huo and Kim (Chem. Phys. Lett. 319, 576). Ionisation from those cores is left out.", "on_G₀W₀'s_levels": "The same sum, on ωB97X-D3(BJ)'s orbitals in that basis, with their binding energies from PySCF's G₀W₀ (density-fitted, by analytic continuation), and with no level moved. Each estimates a band of the photoelectron spectrum, without spin–orbit coupling, though beyond about 20 eV a real band often breaks up into satellites. Levels that DFT puts deeper than 40 eV only keep DFT's energies, and are marked so. A level's make-up is Löwdin's, in the free atoms' orbitals. Each spin has levels of its own, which only roughly stand for the ion's multiplets.", "dipole_and_polarisability": "ωB97M-V without its VV10 term, in PySCF, with all electrons in x2c-TZVPPall and diffuse functions. The polarisability is the electronic part alone, from the dipole in small static fields."}, "checks_against_measurements": ["On 1 measured peak cross section of a transition metal's compound, BEB on Hartree–Fock's levels is off by 0.30 Å² (2.0%), but that is too few to judge. BEB on G₀W₀'s levels is off by 9.7%.", "The rates, and the cross sections away from the peak, aren't checked.", "On 23 measured first photoelectron bands of transition metals' compounds (mostly closed shells), G₀W₀ is off by a mean of 0.25 eV (2.6%) and at most 0.7 eV, which passes the limit of 5% that was set beforehand. Their deeper levels aren't checked.", "On 16 measured polarisabilities (of hydrides, halides, three metallocenes and OsO4), ωB97M-V is off by a mean of 0.31 Å³ (3.6%), which passes the limit of 6% that was set beforehand, as do its trends. It had no case like this one, so this counts as unchecked."], "doubts": ["Some of these results are doubtful; see the notes after them."], "vertical_ionisation_energy_eV": {"ωB97M-V": 8.87, "PBE0-D3(BJ)": 8.6, "r²SCAN-D4": 8.29, "B2GP-PLYP-D3(BJ)": 8.16, "CCSD(T)": 8.47}, "Hartree–Fock_orbitals_[binding_eV,kinetic_eV,electrons]": [[10.8, 35.7, 1, "moved to the ionisation energy"], [11.3, 19.0, 1], [11.7, 19.2, 1], [11.7, 20.9, 2], [12.1, 20.2, 2], [12.7, 19.7, 4], [13.0, 18.2, 1], [13.3, 25.5, 1], [13.7, 25.1, 3], [14.3, 22.2, 2], [16.2, 45.5, 2], [17.1, 52.3, 2], [17.2, 63.2, 1], [17.3, 56.3, 1], [17.6, 66.8, 1], [28.5, 14.5, 5], [28.8, 13.9, 1], [34.8, 82.9, 1], [35.9, 85.3, 1], [53.6, 50.8, 2], [56.3, 50.3, 3], [57.0, 49.7, 1], [85.9, 33.2, 1], [87.8, 32.9, 1], [562.3, 794.6, 2]], "BEB_cross_section_Å²": {"10 eV": 0.0938, "12 eV": 0.357, "15 eV": 2.35, "20 eV": 6.32, "30 eV": 11.4, "50 eV": 15.2, "70 eV": 15.9, "100 eV": 15.3, "200 eV": 11.9, "500 eV": 6.95, "1000 eV": 4.2}, "its_peak": {"eV": 70, "Å²": 15.9}, "BEB_rate_coefficient_for_Maxwellian_electrons_m³_per_s": {"kT = 2 eV": {"value": 3.5e-16, "with_the_methods'_highest_and_lowest_ionisation_energies": [3.5e-16, 4.2e-16]}, "kT = 3 eV": {"value": 3.1e-15, "with_the_methods'_highest_and_lowest_ionisation_energies": [3.1e-15, 3.4e-15]}, "kT = 5 eV": {"value": 2.2e-14, "with_the_methods'_highest_and_lowest_ionisation_energies": [2.2e-14, 2.3e-14]}, "kT = 10 eV": {"value": 1.1e-13, "with_the_methods'_highest_and_lowest_ionisation_energies": [1.1e-13, 1.2e-13]}}, "on_G₀W₀'s_levels": {"G₀W₀_levels_[binding_eV,kinetic_eV,electrons,make-up]": [[8.8, 43.9, 1, "55% Br 4p, 41% Mo 4d"], [10.6, 19.4, 1, "99% Br 4p"], [10.9, 19.5, 1, "100% Br 4p"], [11.0, 21.9, 2, "94% Br 4p"], [11.2, 21.5, 2, "94% Br 4p"], [11.8, 21.8, 3, "88% Br 4p"], [12.0, 21.4, 2, "86% Br 4p"], [12.3, 26.0, 1, "81% Br 4p"], [12.6, 25.6, 2, "72% Br 4p"], [12.9, 24.8, 1, "73% Br 4p"], [13.2, 23.9, 2, "75% Br 4p"], [13.2, 33.4, 1, "55% Mo 4d, 43% Br 4p"], [14.7, 52.3, 4, "57% O 2p, 34% Mo 4d"], [14.8, 63.3, 2, "58% O 2p, 28% Mo 4d"], [24.4, 14.7, 6, "91% Br 4s"], [29.1, 85.6, 2, "80% O 2s"], [48.0, 50.4, 2, "98% Mo 4p", "DFT's"], [49.4, 50.0, 4, "96% Mo 4p", "DFT's"], [76.0, 33.2, 2, "97% Mo 4s", "DFT's"], [525.4, 793.8, 2, "100% O 1s", "DFT's"]], "BEB_cross_section_Å²": {"10 eV": 0.0879, "12 eV": 0.678, "15 eV": 3.5, "20 eV": 8.17, "30 eV": 13.8, "50 eV": 17.8, "70 eV": 18.4, "100 eV": 17.6, "200 eV": 13.6, "500 eV": 7.83, "1000 eV": 4.71}, "its_peak": {"eV": 67, "Å²": 18.4}, "BEB_rate_coefficient_for_Maxwellian_electrons_m³_per_s": {"kT = 2 eV": 5.2e-16, "kT = 3 eV": 4.4e-15, "kT = 5 eV": 2.8e-14, "kT = 10 eV": 1.4e-13}, "agreement": "Its first level, at 8.80 eV, is 1% below ωB97M-V's vertical ionisation energy without its spin–orbit shift. Its peak is 16% above that on Hartree–Fock's levels, and its rate at kT = 3 eV is 40% above theirs."}, "in_ωB97M-V": {"dipole_moment_D": 0.81, "mean_polarisability_Å³": 16.6}, "atoms_in_ωB97X-D3(BJ)_Å": "Mo 0.000 0.000 0.000; O 0.381 -1.404 -0.750; Br -2.338 0.382 0.249; Br 0.639 1.686 -1.556; Br 1.342 0.508 1.902", "notes_on_the_results": {"doubts": ["ωB97M-V is 0.40 eV from CCSD(T) for the vertical ionisation energy, so the main value is unsure."]}, "run_times": ["ωB97X-D3(BJ) relaxations of a neutral species, with its vibrations, and its single points in four functionals and with spin–orbit coupling, and its ions at that structure, its Hartree–Fock orbitals and its dipole in small fields, in PySCF (5 atoms): 810 s on 8 vCPUs (AMD EPYC).", "ωB97X-D3(BJ) single points of a neutral and its cation, with the neutral's Hartree–Fock orbitals and G0W0 levels, in PySCF (5 atoms): 346 s on 4 vCPUs (Intel Xeon)."]}